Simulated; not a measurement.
{"formula": "CsRb2YCl6", "space_group": "P2_1/c", "property": "effective masses", "method": {"name": "r²SCAN+rVV10 without spin–orbit coupling or phonons, as the bare bands' conductivity masses, averaged over each edge's carriers at 300 K", "program": "The DFT code and BoltzTraP2 26.3.1"}, "notes": ["A carrier's mass is the harmonic mean over directions.", "The distance to the next band is the least at one k-point, among the states within 0.1 eV of the edge.", "A density-of-states mass gives the effective density of states at 300 K, and can lie under the conductivity mass where a band isn't parabolic.", "Spin–orbit coupling splits a degenerate valence top, and can make the holes' density-of-states mass lighter.", "Coordinates of k are in the reciprocal axes of the conventional cell.", "The remaining notes are on the crystal's structure and ground state.", "The gap of a halide in r²SCAN+rVV10 is typically 25 to 35% too narrow, by our tests."], "caution": "Some of these results are doubtful; see the notes after them.", "structure": {"cell": {"a": 7.643, "b": 8.411, "c": 12.624, "beta": 122.26}, "sites": [["Cs", "2a", 0, 0, 0], ["Rb", "4e", 0.2046, 0.0777, 0.7384], ["Y", "2d", 0.5, 0, 0.5], ["Cl", "4e", 0.1702, 0.1618, 0.4518], ["Cl", "4e", 0.263, 0.7427, 0.4057], ["Cl", "4e", 0.4297, 0.0817, 0.2792]], "relaxed_in": "r²SCAN+rVV10", "starting_structure": "a calculated one from the Alexandria database"}, "values": {"electron_mass_mₑ": 3.6, "electron_masses_by_direction_mₑ": {"along b": 3.0, "at 10° from c": 3.8, "at 10° from the normal to the bc plane": 4.2}, "electron_density_of_states_mass_mₑ": 3.0, "effective_density_of_conduction_states_at_300_K_per_cm3": 1.3e+20, "conduction_bottom_at": "Γ", "distance_to_the_next_conduction_band_eV": 0.0, "hole_mass_mₑ": 9.6, "hole_masses_by_direction_mₑ": {"at 7° from the normal to the ab plane": 4.6, "along b": 20, "at 7° from a": 21}, "hole_density_of_states_mass_mₑ": 15, "effective_density_of_valence_states_at_300_K_per_cm3": 1.4e+21, "valence_top_at": "zone-boundary point k = (0, 0.5, 0.5)", "distance_to_the_next_valence_band_eV": 0.0}, "ground_state": {"method": "r²SCAN+rVV10", "program": "dft", "energy_above_hull_meV_per_atom": 34, "magnetic_order": "none"}, "notes_on_the_results": {"notes": ["Two bands meet at the valence top, to within 5 meV.", "HSE06 puts the valence top at zone-boundary point k = (0.5, 0, 0), so the holes' masses may differ from these."], "on_the_method": {"known_error": "We have no test on bands as narrow as its electrons' and holes', whose masses depend strongly on the functional, and whose real carriers often hop as small polarons."}}, "run_times": {"this_property": ["r²SCAN+rVV10 single point with band energies, 5 runs (20 atoms, 18 k-points): from 16 s (bands at 32 k-points) to 83 s (bands at 320 k-points) on 16 vCPUs (Intel Xeon), summing to 4.1 min.", "r²SCAN+rVV10 single point with band energies (20 atoms, 18 k-points, bands at 1 k-point): 22 s on 4 vCPUs (Intel Xeon).", "BoltzTraP2, band interpolation and Boltzmann transport (20 atoms, 21 bands, 317 irreducible k-points): 5 s on 4 vCPUs (AMD EPYC).", "Together these used 67 vCPU-minutes."]}}